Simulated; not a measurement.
{"formula": "Rb2GdDyO4", "space_group": "P-3m1", "property": "band gap", "method": {"name": "HSE06, without phonons or spin–orbit coupling", "program": "our DFT code", "known_error": "In our tests on crystals other than halides to which it gave 4 to 6 eV, HSE06 missed 14 measured band gaps by 0.4 eV on average, nearly always too narrow, and 28 edges of absorption by as much, either way."}, "notes": ["Whether the gap is direct is judged in the zone of the magnetic cell, which is twice as large as the crystal's primitive cell and folds its bands.", "Real 4f levels can lie within the gap, and absorb light below it.", "HSE06 with spin–orbit coupling isn't set up here for magnets.", "The remaining notes are on the crystal's structure and ground state.", "Dy is calculated as trivalent, with its 4f electrons held in the core, so their moment and levels are left out. Its PAW file is pslibrary's, regenerated with an added f projector that was set by agreement with VASP.", "r²SCAN can choose the wrong magnetic order, or give one to a crystal that really has none."], "structure": {"cell": {"a": 3.507, "c": 13.025}, "sites": [["Rb", "2d", "1/3", "2/3", 0.2514], ["Gd", "1a", 0, 0, 0], ["Dy", "1b", 0, 0, 0.5], ["O", "2d", "1/3", "2/3", 0.587], ["O", "2d", "1/3", "2/3", 0.9098]], "relaxed_in": "r²SCAN", "starting_structure": "a calculated one from the Open Quantum Materials Database"}, "values": {"band_gap_eV": 5.19, "gap_type": "direct", "least_direct_gap_eV": 5.19, "band_gap_with_spin_orbit_eV": null}, "ground_state": {"method": "r²SCAN", "program": "our DFT code", "energy_above_hull_meV_per_atom": 2, "band_gap_eV": 4.06, "magnetic_order_without_the_4f_moments_of_Dy": "antiferromagnetic"}, "run_times": {"this_property": ["Our DFT code, HSE06 single point with band energies (16 atoms, 36 k-points, bands at 4 k-points, spin-polarised): 6.5 min on 16 vCPUs (Intel Xeon)."]}}